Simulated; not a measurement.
{"formula": "BaSiTeO6", "space_group": "P-31c", "property": "elastic stiffness", "method": {"name": "r²SCAN, from the stresses under strains of about 1% with the atoms relaxed, at 0 K", "program": "dft", "known_error": "In our tests of r²SCAN on semiconductors and insulators without moments, the bulk modulus was typically 6% from the measured one (167 crystals), and the shear modulus 4%, mostly too high (57)."}, "notes": ["The constants are the independent ones, in Voigt's notation, with x along a and y in the plane of a and b.", "The first three moduli are a polycrystal's, as Hill's means of Reuss's and Voigt's bounds, and they give the sound speeds and the Debye temperature. The hydrostatic bulk modulus is a single crystal's, in the limit of zero pressure. The minimum conductivity is Cahill's estimate of what vibrations alone would carry in the same solid fully disordered, at high temperature, and isn't the crystal's.", "An elastically stable crystal can still have unstable vibrations.", "The values leave out spin–orbit coupling.", "The remaining notes are on the crystal's structure and ground state.", "The gap in r²SCAN is typically 20 to 30% too narrow, by our tests."], "structure": {"cell": {"a": 4.981, "c": 11.694}, "sites": [["Ba", "2b", 0, 0, 0], ["Si", "2c", "1/3", "2/3", 0.25], ["Te", "2d", "2/3", "1/3", 0.25], ["O", "12i", 0.0186, 0.3964, 0.1603]], "relaxed_in": "r²SCAN", "starting_structure": "a calculated one from the Alexandria database"}, "values": {"bulk_modulus_GPa": 117, "shear_modulus_GPa": 56.4, "young_modulus_GPa": 146, "poisson_ratio": 0.29, "elastically_stable": true, "elastic_constants_GPa": {"C11": 262, "C12": 104, "C13": 55.7, "C33": 152, "C44": 40.8, "C15": 20.4}, "density_g_per_cm3": 5.14, "hydrostatic_bulk_modulus_GPa": 110, "bulk_modulus_bounds_GPa": [110, 123], "shear_modulus_bounds_GPa": [49.9, 62.8], "universal_anisotropy_index": 1.4, "bulk_over_shear_modulus": 2.07, "young_moduli_along_x_y_z_GPa": [193, 193, 135], "linear_compressibilities_along_x_y_z_per_TPa": [1.95, 1.95, 5.16], "longitudinal_sound_speed_km_per_s": 6.11, "transverse_sound_speed_km_per_s": 3.31, "mean_sound_speed_km_per_s": 3.69, "debye_temperature_K": 457, "minimum_lattice_thermal_conductivity_W_per_m_K": 1.2}, "ground_state": {"method": "r²SCAN", "program": "dft", "energy_above_hull_meV_per_atom": 18, "magnetic_order": "none"}, "run_times": {"this_property": ["r²SCAN relaxation in a fixed cell for the elastic constants, 5 runs (18 atoms, 108 k-points): from 9 s (1 step) to 18 s (5 steps) on 16 vCPUs (AMD EPYC), summing to 79 s."]}}